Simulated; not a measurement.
{"formula": "NdBiO4", "space_group": "P2/c", "property": "relaxed structure and formation energy", "method": {"name": "r²SCAN", "program": "our DFT code", "known_error": "On compounds of trivalent lanthanides with 4f in the core in our tests, it missed measured volumes by 1.5% and five formation enthalpies by 0.1 eV per atom on average. Its competing phases and elements may have used any of our builds. Put on one zero, their energies agreed within 0.13 meV per atom in nine of ten, but about one magnetic run in fifty ended in another state."}, "notes": ["A learned potential took the relaxation's first steps, and DFT finished it. No distortion of lower symmetry was looked for, except any that an order of spins or orbitals brings, so the crystal may be unstable against one.", "The values with spin–orbit coupling rest on a further run, with no atom moved. All the others leave it out. In our tests on four compounds of Pb, formation energies lay 0.12 eV per atom below measured enthalpies on average without the coupling, and 0.03 below with it.", "The hull is built from a list of measured and predicted phases of these elements, in the same method. Most of those were relaxed by a learned potential and then loosely by DFT, which in a few left the potential's cell as it was.", "A label such as O1 counts that element's sites, in the structure's order.", "The formation energy is relative to double hcp Nd, rhombohedral Bi and O₂ molecules.", "Nd is calculated as trivalent, with its 4f electrons held in the core, so their moment and levels are left out. Its PAW file is pslibrary's, regenerated with an added f projector that was set by agreement with VASP.", "Holding 4f in the core leaves false steps in formation energy from one lanthanide to the next. In our tests against measurement, and relative to La₂O₃, the sesquioxides in plain r²SCAN are bound too weakly by 0.4 eV for each Pr, 0.25 for Nd and 0.1 for Sm, and too strongly by up to 0.1 for Tb to Er and 0.2 for Tm. Gd's and Lu's, with 4f in the valence, are 0.15 and 0.2 too weak on that scale. The steps are smaller in alloys. The energy above the hull mostly cancels these steps. A frozen 4f shell overstates the lanthanides' contraction. In our r²SCAN tests against measured cells, insulators' volumes were typically 2% too large with Pr or Nd and 1 to 2% too small with Dy to Tm, against 0.5% too large with Y, La or Lu.", "The gap in r²SCAN is typically 20 to 30% too narrow, by our tests.", "Its values with spin–orbit coupling are our DFT code's without it, plus the changes that VASP finds in r²SCAN, since our DFT code can't add it with our PAW files that hold 4f electrons in the core."], "caution": "Some of these results are doubtful; see the notes after them.", "values": {"formation_energy_eV_per_atom": -2.138, "energy_above_hull_meV_per_atom": 6, "band_gap_eV": 1.21, "gap_is_direct": false, "least_direct_gap_eV": 1.29, "density_g_per_cm3": 8.1, "volume_Å3_per_atom": 14.25, "magnetic_order_without_4f_moments": "none", "formation_energy_with_spin_orbit_eV_per_atom": -2.073, "band_gap_with_spin_orbit_eV": 1.22, "least_direct_gap_with_spin_orbit_eV": 1.3, "dimensions_of_bonding": 3, "is_polar": false, "nearest_neighbours_Å": {"Bi–O": 2.03, "Nd–O": 2.39}, "neighbours": {"Nd": "8 O at 2.39 to 2.58 Å", "Bi": "6 O (2 at 2.03, 2 at 2.09 and 2 at 2.37 Å)", "O1": "1 Bi at 2.03 Å and 2 Nd at 2.39 and 2.41 Å", "O2": "2 Bi at 2.09 and 2.37 Å and 2 Nd at 2.48 and 2.58 Å"}, "shortest_distances_of_other_pairs_Å": {"Bi–Bi": 3.62, "Nd–Bi": 3.72, "Nd–Nd": 3.84}, "lowest_mixture_of_other_formulas": [{"formula": "Nd3BiO7", "space_group": "Cmcm", "share_of_atoms": 0.611, "formation_energy_eV_per_atom": -2.871, "structure_is_by_analogy": true}, {"formula": "BiO2", "space_group": "C2/c", "share_of_atoms": 0.333, "formation_energy_eV_per_atom": -1.1, "structure_is_from": "the Materials Project"}, {"formula": "O2", "space_group": "C2/m", "share_of_atoms": 0.056, "formation_energy_eV_per_atom": -0.028, "structure_is_from": "the Materials Project"}], "energy_above_that_mixture_meV_per_atom": -15}, "structure": {"cell": {"a": 5.391, "b": 5.678, "c": 5.611, "beta": 95.4}, "sites": [["Nd", "2e", 0, 0.2315, 0.25], ["Bi", "2f", 0.5, 0.7012, 0.25], ["O", "4g", 0.2489, 0.0713, 0.5868], ["O", "4g", 0.262, 0.4477, 0.9829]], "relaxed_in": "r²SCAN", "before_relaxation": {"source": "a calculated one from the Open Quantum Materials Database", "space_group": "P2/c", "cell": {"a": 5.387, "b": 5.645, "c": 5.59, "beta": 95.6}, "sites": [["Nd", "2e", 0, 0.2322, 0.25], ["Bi", "2f", 0.5, 0.7027, 0.25], ["O", "4g", 0.2497, 0.0644, 0.5827], ["O", "4g", 0.2598, 0.4491, 0.9862]]}}, "notes_on_the_results": {"notes": ["Through its 8 O, Nd shares edges with 4 Nd and 4 Bi, and corners with 4 Bi. Through its 6 O, Bi shares edges with 4 Nd and 2 Bi, and corners with 4 Nd.", "The crystal lies 6 meV per atom above another structure of this formula, one built by analogy with a form of PrBiO₄, in space group P2_1/c. That structure has a formation energy of −2.145 eV per atom and 14.4 Å³ per atom, and is listed with 24 atoms in its primitive cell. On its own mesh of k-points, that structure's gap is 1.4 eV in r²SCAN.", "No moments survive from a start with parallel spins.", "The band gap is indirect, from the zone-boundary point k = (0, 0.5, 0) to Γ. The least direct gap lies at Γ. Here k is in the reciprocal axes of the conventional cell.", "In VASP's r²SCAN, the gap with spin–orbit coupling is 1.22 eV, against 1.20 eV without it."]}, "run_times": {"relaxation_and_ground_state": ["The learned potential PET-OMat, first guess at the structure, which DFT may not use (12 atoms): 12 s on 4 vCPUs (AMD EPYC).", "Our DFT code, r²SCAN single point, 2 runs (12 atoms): 17 s (60 k-points, spin-polarised) and 30 s (224 k-points) on 4 vCPUs (Intel Xeon).", "Our DFT code, r²SCAN relaxation (12 atoms, 60 k-points, 8 steps): 33 s on 4 vCPUs (Intel Xeon).", "Our DFT code, r²SCAN single point with band energies (12 atoms, 54 k-points, bands at 126 k-points): 9 s on 16 vCPUs (Intel Xeon).", "Our DFT code, r²SCAN single point with band energies, 2 runs (12 atoms, 54 k-points): 16 s (bands at 9 k-points) and 17 s (bands at 19 k-points) on 4 vCPUs (Intel Xeon)."]}}